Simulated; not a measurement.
{"formula": "Ac2CuOsO8", "space_group": "P-1", "property": "magnetic ground state among collinear orders", "method": {"name": "r²SCAN", "program": "dft", "known_error": "On insulators without a U in our tests, it told rightly whether a magnet has a net moment or is an antiferromagnet in 124 of 135, missed measured ordered moments by 0.4 μB on average, and gave an order to 9 of 22 that really have none."}, "notes": ["The moments are spins alone, and a site's is that within a sphere whose radius is about 0.4 of its atom's shortest bond.", "A label such as O3 counts that element's sites, in the structure's order.", "The values with spin–orbit coupling rest on a further run, with no atom moved and the spins started along c. All the others leave it out."], "caution": "Some of these results are doubtful; see the notes after them.", "structure": {"cell": {"a": 4.41, "b": 5.412, "c": 7.083, "alpha": 83.36, "beta": 86.67, "gamma": 83.31}, "sites": [["Cu", "1a", 0, 0, 0], ["Ac", "2i", 0.3003, 0.4776, 0.7619], ["Os", "1b", 0, 0, 0.5], ["O", "2i", 0.1801, 0.0116, 0.7399], ["O", "2i", 0.2061, 0.257, 0.3829], ["O", "2i", 0.2037, 0.6806, 0.058], ["O", "2i", 0.3037, 0.7615, 0.4396]], "relaxed_in": "r²SCAN", "starting_structure": "a calculated one from the Alexandria database"}, "values": {"magnetic_order": "antiferromagnetic", "kind_of_order_is_decided_in_this_method": true, "net_moment_μB_per_formula_unit": 0.0, "site_moments_μB": {"Cu": [0.37, -0.37], "O3": [0.03, -0.03]}, "with_spin_orbit": {"sizes_of_spin_moments_μB": {"Cu": 0.35}}, "without_it_on_the_same_k_points": {"sizes_of_spin_moments_μB": {"Cu": 0.37}}, "list_of_orders": [{"order": "the ground state's order (spins opposed in all of the Cu–Cu pairs at 4.42 Å, all at 5.41 Å and all at 7.05 Å)", "energy_meV_per_magnetic_atom": -23}, {"order": "spins opposed in none of the Cu–Cu pairs at 4.42 Å, none at 5.41 Å and all at 7.05 Å", "energy_meV_per_magnetic_atom": -12.1}, {"order": "spins opposed in none of the Cu–Cu pairs at 4.42 Å, all at 5.41 Å and all at 7.05 Å", "energy_meV_per_magnetic_atom": -11.0}, {"order": "spins opposed in none of the Cu–Cu pairs at 4.42 Å, all at 5.41 Å and none at 7.05 Å (0.2 μB on Cu)", "energy_meV_per_magnetic_atom": -5.6}, {"order": "no moments", "energy_meV_per_magnetic_atom": 0}]}, "ground_state": {"method": "r²SCAN", "program": "dft", "energy_above_hull_meV_per_atom": 46}, "notes_on_the_results": {"notes": ["By their coarse meshes of k-points, the list's energies can be several meV off.", "Spins are opposed in all of the Cu–Cu pairs at 4.41 Å and in all at 5.41 Å. The spins form alternating (111) layers, 3.3 Å apart.", "This is the lowest state found from 11 collinear starts. The list's distances and energies, per Cu, are from rougher runs with fewer k-points, on the structure relaxed from parallel spins. With the two compared states relaxed and with the full k-points, this state lies 27 meV per Cu below the state without moments. The list leaves out further states, from −5.1 up.", "Without a U, the gap in r²SCAN of a compound with moments on an open d shell can be several times too narrow."]}}